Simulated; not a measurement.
{"formula": "Fe3O3(PO4)", "space_group": "R3m", "property": "spontaneous polarisation and its reversal", "method": {"name": "r²SCAN+U (U = 2.5 eV on Fe), by the Berry phase along a path from a relaxed non-polar structure, at 0 K", "program": "The DFT code, with our own scripts for that structure, the path, the branch and the barrier", "known_error": "The error of these figures isn't known, since our tests against measurement counted no such run."}, "notes": ["References were sought only in the cell of the crystal's magnetic order. An antipolar order that needs a larger cell wasn't tried, and could lie far lower, even below the crystal.", "The search can miss a real ferroelectric, as in our tests it did NaNO₂, which reverses by turning its groups.", "The remaining notes are on the crystal's structure and ground state.", "In our tests on oxides, the gap in r²SCAN with a U missed measured ones by 0.5 eV on average, and was about as often too wide as too narrow.", "r²SCAN+U can choose the wrong magnetic order, or give one to a crystal that really has none."], "caution": "Some of these results are doubtful; see the notes after them.", "structure": {"cell": {"a": 8.03, "c": 6.871}, "sites": [["Fe", "9b", 0.1298, 0.8702, 0], ["P", "3a", 0, 0, 0.5922], ["O", "3a", 0, 0, 0.8223], ["O", "9b", 0.2066, 0.7934, 0.7745], ["O", "9b", 0.2283, 0.7717, 0.1966]], "relaxed_in": "r²SCAN+U (U = 2.5 eV on Fe)", "starting_structure": "a measured one from the Crystallography Open Database"}, "values": {"spontaneous_polarisation_μC_per_cm2": null, "switching_barrier_upper_bound_meV_per_atom": null, "polar_well_depth_upper_bound_meV_per_atom": null, "ideal_switching_field_upper_bound_MV_per_cm": null}, "ground_state": {"method": "r²SCAN+U", "program": "dft", "energy_above_hull_meV_per_atom": 6, "magnetic_order": "antiferromagnetic"}, "notes_on_the_results": {"notes": ["This run failed a check, so its figures are only in these notes, as calculated, and aren't given as values. The route that was found is so long and so high that it says little of the crystal's own polarisation.", "The polarisation came out as 10.2 μC/cm², along −c. The polarisation is the change from the reference, a non-polar structure halfway to the reversed crystal, on the one branch that the Berry phase follows over 11 points of a path from there to the crystal, which are interpolated and not relaxed. It is the charge that this route carries, and one that moves other atoms, or turns whole molecules, can give another size or the opposite sign.", "Relaxed with its symmetry held, the reference has space group R-3m, and came out 534 meV per atom above the crystal.", "With its own axes and origin, it has a = 6.835 Å and c = 7.96 Å, with Fe at 9d (0.5, 0, 0.5), P at 3b (0, 0, 0.5), O at 3a (0, 0, 0) and O at 18h (0.1188, 0.8812, 0.6143).", "From the reference to the crystal, the crystal's sites move along the polarisation by Fe −0.10, P +0.42, O1 −0.38, O2 +0.07 and O3 +0.06 Å, measured from the mean of the O atoms. The largest shift in any direction is 1.14 Å, of O.", "Barrier to reversal: at most 626 meV per atom, at 57% of the way from the crystal to the reference. The points between the two are interpolated and not relaxed, so the hump may be far smaller or absent on a better path, and another route could be easier. Without the hump, the barrier would be the reference's own height.", "No switching field is given, since the polarisation, as interpolated over 8 even steps, grows only slowly along part of the path, or falls there.", "The path has a gap at every point that was calculated, and the reference's is 1.19 eV.", "The search found only far references, which take a large shear, or a shift of over 1.2 Å for some atom or 0.56 Å as a root mean square. A real crystal may well not switch by so long a route.", "A path with a barrier of over 300 meV per atom doesn't show that a field could reverse the crystal."]}, "run_times": {"this_property": ["r²SCAN+U relaxation, 3 runs (22 atoms, spin-polarised): from 10 s (48 k-points, 2 steps) to 26 s (45 k-points, 14 steps) on 16 vCPUs (AMD EPYC), summing to 61 s.", "r²SCAN+U single point with band energies, 2 runs (22 atoms, 192 k-points, spin-polarised): 13 s (bands at 5 k-points) and 27 s (bands at 96 k-points) on 16 vCPUs (AMD EPYC).", "r²SCAN+U single point with Berry-phase polarisation, 10 runs (22 atoms, 4×4×4 k-mesh, spin-polarised): 45 to 68 s each on 16 vCPUs (AMD EPYC), summing to 9.3 min.", "r²SCAN+U single point with Berry-phase polarisation (22 atoms, 4×4×4 k-mesh, spin-polarised): 72 s on 4 vCPUs (AMD EPYC).", "Together these used 3.0 vCPU-hours."]}}